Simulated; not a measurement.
{"formula": "La2Sc2Mg15", "space_group": "R-3m", "property": "plasma frequency and Fermi velocity", "method": {"name": "r²SCAN", "program": "The DFT code and BoltzTraP2 26.3.1", "known_error": "In our tests on 28 metals, its plasma frequencies missed the measured ones by 13% in the median and were mostly too high, most of all in the magnets Fe and FeSn, at 1.7 and 2.6 times the measured."}, "notes": ["BoltzTraP2 interpolated the bands from 2891 irreducible k-points. The sums over the Fermi surface are at 300 K, without spin–orbit coupling. The plasma frequency is Drude's, unscreened. All electrons are taken to have one mean free path λ, which isn't calculated. Correlations that make electrons heavier are left out.", "These are the figures of the magnetic order that is given, and can change much with that order.", "The remaining notes are on the crystal's structure and ground state.", "r²SCAN can give a metal moments that are too large, or that the real one lacks, and can choose the wrong order."], "caution": "The crystal's structure or ground state is in some doubt; see the notes after the results.", "values": {"plasma_frequency_eV": 2.68, "rms_fermi_velocity_1e5_m_per_s": 3.22, "resistivity_times_mean_free_path_1e-16_ohm_m2": 24.3, "lowest_plasma_frequency_eV": 2.46, "highest_plasma_frequency_eV": 3.06, "resistivity_times_mean_free_path_along_best_axis_1e-16_ohm_m2": 19.5, "resistivity_times_mean_free_path_along_worst_axis_1e-16_ohm_m2": 27.7, "spin_polarisation_of_current_percent": -13}, "structure": {"cell": {"a": 10.453, "c": 15.184}, "sites": [["La", "6c", 0, 0, 0.332], ["Sc", "6c", 0, 0, 0.0984], ["Mg", "9d", 0.5, 0, 0.5], ["Mg", "18f", 0.293, 0, 0], ["Mg", "18h", 0.1645, 0.8355, 0.4824]], "relaxed_in": "r²SCAN", "starting_structure": "a calculated one from the Alexandria database"}, "ground_state": {"method": "r²SCAN", "program": "dft", "energy_above_hull_meV_per_atom": 40, "magnetic_order": "ferromagnetic", "kind_of_order_is_decided_in_this_method": false}, "notes_on_the_results": {"notes": ["The plasma frequency is 2.46 eV in the ab plane and 3.06 along c, with a root mean square of 2.68.", "The resistivity times λ is 27.7 × 10⁻¹⁶ Ω m² in the ab plane and 19.5 along c, with a harmonic mean of 24.3.", "The mean plasma frequency is 1.76 eV for the majority spin and 2.01 eV for the minority spin, which add in squares. In these sums the two spins have 0.36 and 0.30 states per eV and atom, with root-mean-square velocities of 2.88 and 3.59 × 10⁵ m/s. With one relaxation time, the current's spin polarisation is 13%, in favour of the minority spin.", "The remaining notes are on the crystal's structure and ground state.", "The magnetic order is undecided, since the lowest states are too close to rank with confidence."]}, "run_times": {"this_property": ["r²SCAN single point with band energies, 15 runs (19 atoms, 256 k-points, spin-polarised): from 46 s (bands at 58 k-points) to 2.7 min (bands at 722 k-points) on 16 vCPUs, summing to 27 min.", "BoltzTraP2, band interpolation and Boltzmann transport, 6 runs (19 atoms): from 3 s (21 bands, 26 irreducible k-points) to 68 s (21 bands, 2,891 irreducible k-points) on 4 vCPUs (Intel Xeon), summing to 95 s.", "Together these used 7.4 vCPU-hours."]}}